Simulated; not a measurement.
{"formula": "Hf2Cr4Ge3C3", "space_group": "C2/c", "property": "magnetic ground state among collinear orders", "method": {"name": "r²SCAN", "program": "dft", "known_error": "On metals of V to Ni other than oxides and halides in our tests, it told rightly whether a magnet has a net moment or is an antiferromagnet in 82 of 96, made strong magnets' net moments 14% too large on average, and gave moments to 13 of 22 that have no magnetic order. Its competing phases and elements may have used any of our builds. Put on one zero, their energies agreed within 0.13 meV per atom in nine of ten, but about one magnetic run in fifty ended in another state."}, "notes": ["The moments are spins alone, and a site's is that within a sphere whose radius is about 0.4 of its atom's shortest bond.", "A label such as Cr1 counts that element's sites, in the structure's order.", "The values with spin–orbit coupling rest on a further run, with no atom moved and the spins started along c. All the others leave it out.", "r²SCAN puts the magnetic metals Cr, Fe and Co too low in energy beside many of their compounds, so one that has been made can seem unstable, most of all where that element is among its competing phases.", "Plain r²SCAN's moments in the antiferromagnetic metals that we tested were about right where the measured ones are large, but 1 to 2 μB too high where those are about 2 μB or less. Plain r²SCAN also gives moments, small or large, to many metals that have no magnetic order."], "caution": "Some of these results are doubtful; see the notes after them.", "structure": {"cell": {"a": 9.219, "b": 5.32, "c": 12.874, "beta": 103.79}, "sites": [["Hf", "8f", 0.0464, 0.0818, 0.8933], ["Cr", "8f", 0.1107, 0.4141, 0.0819], ["Cr", "8f", 0.2239, 0.4181, 0.4181], ["Ge", "4e", 0, 0.5113, 0.25], ["Ge", "8f", 0.2028, 0.1187, 0.2498], ["C", "4c", 0.25, 0.25, 0], ["C", "8f", 0.0854, 0.2561, 0.5]], "relaxed_in": "r²SCAN", "starting_structure": "a calculated one from the Open Quantum Materials Database"}, "values": {"magnetic_order": "antiferromagnetic", "kind_of_order_is_decided_in_this_method": true, "net_moment_μB_per_formula_unit": 0.0, "site_moments_μB": {"Cr1": [1.68, -1.68], "Cr2": [1.68, -1.68]}, "with_spin_orbit": {"sizes_of_spin_moments_μB": {"Cr": 1.68}}, "without_it_on_the_same_k_points": {"sizes_of_spin_moments_μB": {"Cr": 1.68}}, "list_of_orders": [{"order": "spins opposed in all of the Cr1–Cr2 pairs at 2.74 Å, all of the Cr2–Cr2 pairs at 2.78 Å and none of the Cr1–Cr2 pairs at 4.14 Å", "energy_meV_per_magnetic_atom": -95}, {"order": "the ground state's order (spins opposed in all of the Cr1–Cr2 pairs at 2.74 Å, all of the Cr2–Cr2 pairs at 2.78 Å and all of the Cr1–Cr2 pairs at 4.14 Å)", "energy_meV_per_magnetic_atom": -92}, {"order": "spins opposed in half of the Cr1–Cr2 pairs at 2.74 Å, half of the Cr2–Cr2 pairs at 2.78 Å and half of the Cr1–Cr2 pairs at 4.14 Å", "energy_meV_per_magnetic_atom": -49}, {"order": "parallel spins", "energy_meV_per_magnetic_atom": 0}]}, "ground_state": {"method": "r²SCAN", "program": "dft", "energy_above_hull_meV_per_atom": 47}, "notes_on_the_results": {"notes": ["By their coarse meshes of k-points, the list's energies can be several meV off.", "Spins are opposed in all of the Cr1–Cr2 pairs at 2.72 Å and in all of the Cr1–Cr1 pairs at 2.72 Å. The spins form alternating (001) layers, 2.0 to 4.2 Å apart.", "This is the lowest state found from 59 collinear starts. The list's distances and energies, per Cr, are from rougher runs with fewer k-points, on the structure relaxed from parallel spins. With the two compared states relaxed and with the full k-points, this state lies 106 meV per Cr below parallel spins. The order that is lowest in the list ends 2.7 meV per Cr above this one. The list leaves out further states, from −42 up."]}}